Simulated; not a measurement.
{"formula": "ZnInAlO4", "space_group": "Cmcm", "property": "core-level shift in X-ray photoemission", "of": {"line": "Zn 2p", "reference": "zinc, in space group 194"}, "method": {"name": "r²SCAN without spin–orbit coupling, with a core electron taken out of one atom in a supercell of 56 atoms, and the valence electrons relaxed (ΔSCF). Our own script subtracts the reference crystal's result", "program": "VASP 6.6.1, with our DFT code and pydefect 0.10.1 for a charged supercell's images", "known_error": "In our tests on 16 lines of oxides with a gap, 11 shifts were 0.4 to 1.5 eV above the measured ones, by 1.1 on average, and the others, which were Ti's and those of the narrow-gap Bi₂O₂Se, were up to 0.8 below them."}, "notes": ["The hole leaves the supercell charged. The screening part includes a correction of +0.64 eV for its periodic images, with the electrons' permittivity of 3.6 to 3.7 that our DFT code gives in r²SCAN.", "Counted from the valence band's top, as the known error's measurements of such crystals are too, a shift tells as much of that top as of the atom's charge. Counted from the Fermi level, as most spectra are, the line would lie higher by up to that top's real distance from the conduction band. The top is r²SCAN's, whose error differs between kinds of state, so a small shift between two crystals with unlike tops may be the functional's.", "A positive shift is a higher binding energy than the reference's. The initial-state part is from the level's depth in the ground state, and the screening part is positive where the hole is screened less well than in the reference. Satellites, vibrations and surfaces are left out.", "The level's depth is from the crystal's own cell, and the screening part from two runs of the supercell with the same settings, with the hole and without. There the hole's atom is a species of its own, and the others may have softer PAW files.", "The reference was calculated at its measured structure.", "The remaining notes are on the crystal's structure and ground state.", "The gap of an oxide of Zn, Cd, In or tetravalent Sn in r²SCAN is often half the real one."], "values": {"binding_energy_from_the_valence_band_top_eV": 1020.19, "binding_energy_shift_eV": -1.61, "initial_state_part_eV": -3.79, "screening_part_eV": 2.18, "counted_from": "the valence band's top", "reference_counted_from": "the Fermi level"}, "structure": {"cell": {"a": 5.771, "b": 8.797, "c": 6.348}, "sites": [["Zn", "4c", 0, 0.3353, 0.25], ["In", "4a", 0, 0, 0], ["Al", "4c", 0, 0.6494, 0.25], ["O", "8f", 0, 0.2409, 0.5213], ["O", "8g", 0.2355, 0.5143, 0.25]], "relaxed_in": "r²SCAN", "starting_structure": "a calculated one from the Alexandria database"}, "ground_state": {"method": "r²SCAN", "program": "our DFT code", "energy_above_hull_meV_per_atom": 92, "magnetic_order": "none"}, "run_times": {"this_property": ["Our DFT code, r²SCAN DFPT permittivity and Born charges with their ground state (14 atoms, 128 k-points, further k-points of its own for the field's response): 21 s on 16 vCPUs (AMD EPYC).", "pydefect, image-charge correction: 1 s on 4 vCPUs (Intel Xeon).", "Its runs, timed or not, include those on its reference."]}}